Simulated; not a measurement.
{"formula": "NH4SbO2", "space_group": "P2_1/c", "property": "relaxed structure and formation energy", "method": {"name": "r²SCAN+rVV10", "program": "dft", "known_error": "On molecular and organic crystals with hydrogen in our tests, none with a Hubbard U, it put 14 formation energies 0.1 eV per atom below their measured enthalpies, and made volumes 5% too small, on average. Its competing phases and elements may have used any of our builds. Put on one zero, their energies agreed within 0.13 meV per atom in nine of ten, but about one magnetic run in fifty ended in another state."}, "notes": ["A learned potential took the relaxation's first steps, and DFT finished it. No distortion of lower symmetry was looked for, except any that an order of spins or orbitals brings, so the crystal may be unstable against one.", "The values with spin–orbit coupling rest on a further run, with no atom moved. All the others leave it out.", "The hull is built from a list of measured and predicted phases of these elements, in the same method. Most of those were relaxed by a learned potential and then loosely by DFT, which in a few left the potential's cell as it was.", "The formation energy leaves out zero-point energy, which matters with so much hydrogen, and in our tests those of compounds rich in N–H bonds lay 0.06 to 0.19 eV per atom below their measured enthalpies.", "A label such as H1 counts that element's sites, in the structure's order.", "Our list of phases has no other structure of this formula, so none was compared.", "The gap in r²SCAN+rVV10 is typically 20 to 30% too narrow, by our tests."], "values": {"formation_energy_eV_per_atom": -0.842, "energy_above_hull_meV_per_atom": 0, "cohesive_energy_eV_per_atom": 3.67, "band_gap_eV": 3.22, "gap_is_direct": false, "least_direct_gap_eV": 3.54, "density_g_per_cm3": 3.59, "volume_Å3_per_atom": 9.94, "magnetic_order": "none", "formation_energy_with_spin_orbit_eV_per_atom": -0.838, "band_gap_with_spin_orbit_eV": 3.21, "least_direct_gap_with_spin_orbit_eV": 3.52, "dimensions_of_bonding": 1, "is_polar": false, "nearest_neighbours_Å": {"N–H": 1.03, "H–O": 1.68, "Sb–O": 1.92}, "neighbours": {"N": "4 H at 1.03 to 1.06 Å", "H1 and H4": "1 N at 1.03 to 1.04 Å, facing 1 O at 1.85 to 1.94 Å (N–H···O 164 to 165°)", "H2 and H3": "1 N at 1.05 to 1.06 Å, facing 1 O at 1.68 to 1.70 Å (N–H···O 170 to 173°)", "Sb": "3 O (1 at 1.92, 1 at 1.99 and 1 at 2.00 Å) [SbO₃ trigonal pyramid]", "O1": "2 H at 1.68 and 1.70 Å (bonded to other atoms) and 1 Sb at 1.92 Å", "O2": "2 Sb at 1.99 and 2.00 Å (120° apart)"}, "shortest_distances_of_other_pairs_Å": {"Sb–Sb": 3.45}, "lowest_mixture_of_other_formulas": [{"formula": "NH3·H2O", "space_group": "Pbca", "share_of_atoms": 0.438, "formation_energy_eV_per_atom": -0.675}, {"formula": "Sb2O3", "space_group": "Pccn", "share_of_atoms": 0.312, "formation_energy_eV_per_atom": -1.449, "structure_is_from": "the Materials Project"}, {"formula": "NH3", "space_group": "P2_13", "share_of_atoms": 0.25, "formation_energy_eV_per_atom": -0.365, "structure_is_from": "the Materials Project"}], "energy_above_that_mixture_meV_per_atom": -3}, "structure": {"cell": {"a": 5.283, "b": 4.773, "c": 12.63, "beta": 92.69}, "sites": [["N", "4e", 0.2472, 0.2466, 0.005], ["H", "4e", 0.0916, 0.2489, 0.0525], ["H", "4e", 0.2417, 0.0633, 0.9586], ["H", "4e", 0.2407, 0.0736, 0.4563], ["H", "4e", 0.4148, 0.2495, 0.0508], ["Sb", "4e", 0.2645, 0.724, 0.2485], ["O", "4e", 0.2336, 0.7438, 0.8985], ["O", "4e", 0.3696, 0.1786, 0.7519]], "relaxed_in": "r²SCAN+rVV10", "before_relaxation": {"source": "a guess, made by putting other elements into another crystal's structure, and relaxing or resizing it with learned potentials", "space_group": "P2_1/c", "cell": {"a": 5.395, "b": 4.817, "c": 12.878, "beta": 91.05}, "sites": [["N", "4e", 0.2458, 0.2448, 0.0066], ["H", "4e", 0.0859, 0.2483, 0.0504], ["H", "4e", 0.2475, 0.0615, 0.9615], ["H", "4e", 0.2467, 0.0781, 0.4586], ["H", "4e", 0.4028, 0.2488, 0.0537], ["Sb", "4e", 0.2692, 0.7286, 0.2535], ["O", "4e", 0.2409, 0.7457, 0.9018], ["O", "4e", 0.3731, 0.171, 0.7537]]}}, "notes_on_the_results": {"notes": ["Through its 3 O, Sb shares corners with 2 Sb (Sb–O–Sb 120°). That count leaves out N.", "The strongest bonds, judged by their lengths, form chains and separate NH₄ groups, and the shortest contact between those is H–O at 1.68 Å. Between atoms other than H it is N–O at 2.73 Å.", "The formation energy is relative to N₂ molecules, H₂ molecules, rhombohedral Sb and O₂ molecules.", "The Sb₂O₃ in the mixture lies 4 meV per atom below its usual form, which is in space group Fd-3m (COD 9007609).", "The relaxed crystal is itself among the listed phases, one built by analogy with a form of NH₄AsO₂.", "No moments survive from a start with parallel spins.", "The band gap is indirect, from a point near k = (0.23, 0, 0) to a point near k = (0.5, 0.36, 0). The least direct gap lies at a point near k = (0.49, 0.33, 0.06). Here k is in the reciprocal axes of the conventional cell."]}, "run_times": {"relaxation_and_ground_state": ["The learned potential PET-MAD, first guess at the structure, which DFT may not use (32 atoms): 13 s on 4 vCPUs (AMD EPYC).", "r²SCAN+rVV10 single point (32 atoms, 32 k-points, spin-polarised): 12 s on 16 vCPUs (Intel Xeon).", "r²SCAN+rVV10 single point (32 atoms, 18 k-points): 19 s on 4 vCPUs (Intel Xeon).", "r²SCAN+rVV10 relaxation, 2 runs (32 atoms): 16 s (32 k-points, 11 steps) and 40 s (120 k-points, 2 steps) on 16 vCPUs (Intel Xeon).", "r²SCAN+rVV10 single point with band energies, 3 runs (32 atoms, 32 k-points): from 9 s (bands at 40 k-points) to 18 s (bands at 70 k-points) on 16 vCPUs (Intel Xeon), summing to 39 s.", "r²SCAN+rVV10+SOC single point with band energies (32 atoms, 18 k-points, bands at 16 k-points): 20 s on 16 vCPUs (Intel Xeon).", "Together these used 36 vCPU-minutes."]}}